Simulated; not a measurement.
{"formula": "MgNb2O6", "space_group": "Pbcn", "property": "point defect", "of": {"defect": "Cl on O's site", "site": ["O", "8d", 0.0793, 0.1154, 0.5904]}, "method": {"name": "HSE06 supercell at one k-point, with the atoms relaxed from where r²SCAN left them after a search in PBEsol, and corrected for its size, with r²SCAN's changes of energy in a larger supercell of 288 atoms", "program": "VASP 6.6.1, with our DFT code for the band gap and the permittivities, and pydefect 0.10.1 for the correction", "known_error": "Twenty donors' levels were 0.13 eV from measured ones on average, but the eight deeper than 0.1 eV were 0.3 off and the worst 1.2; those tests had no larger supercell and no relaxation in the hybrid."}, "notes": ["Only the nearest neighbours are listed, so longer bonds may be left out. An element's sites are numbered in the order in which the structure lists them.", "The remaining notes are on the crystal's structure and ground state.", "In a wide-gap oxide of Ti, V, Nb, Ta, Mo or W, the gap in r²SCAN is typically 0 to 15% below the measured edge of absorption, by our tests."], "caution": "Some of these results are doubtful; see the notes after them.", "structure": {"cell": {"a": 14.218, "b": 5.716, "c": 5.028}, "sites": [["Mg", "4c", 0, 0.1655, 0.25], ["Nb", "8d", 0.1597, 0.3161, 0.748], ["O", "8d", 0.0793, 0.1154, 0.5904], ["O", "8d", 0.0958, 0.3948, 0.0714], ["O", "8d", 0.2444, 0.375, 0.4202]], "relaxed_in": "r²SCAN", "starting_structure": "a measured one from the Crystallography Open Database"}, "values": {"host_band_gap_eV": 5.31, "stable_charges": [1, 0, -1], "further_charges_may_be_stable": true, "transition_levels": [{"charges": "+1/0", "above_valence_band_eV": 3.82, "below_conduction_band_eV": 1.49}, {"charges": "0/-1", "above_valence_band_eV": 4.0, "below_conduction_band_eV": 1.31}], "capture_of_a_carrier": {"charge_before": 0, "captures": "hole", "zero_phonon_line_eV": 3.82, "relaxation_energy_eV": 1.06, "mean_phonon_energy_meV": 75, "huang_rhys_factor": 14.0, "classical_barrier_to_nonradiative_capture_eV": 1.8, "emission_peak_if_radiative_eV": 2.76, "emission_width_at_300_K_eV": 0.7}}, "ground_state": {"method": "r²SCAN", "program": "our DFT code", "energy_above_hull_meV_per_atom": 0, "magnetic_order": "none"}, "notes_on_the_results": {"notes": ["Charges from +1 to −3 were calculated, in a supercell of 144 atoms whose images lie 11.4 Å apart. There, at one mean-value k-point, away from Γ, VASP relaxed 45 defect structures with PBEsol, and then, with r²SCAN, the best at each charge that the defect held. A relaxation stops, often at its first step in the second functional, once it is predicted to gain under 4 meV more in the first or 8 meV in the second, and that gain is counted. One that runs out of steps may have up to 50 meV left. The size correction (after Kumagai and Oba) uses a static permittivity of 14 to 32 by axis. Each of three sites of O had its own search through the charges. The numbers here are for the site O1, on which the defect costs least in r²SCAN, to within 0.05 eV, at a charge of −1.", "VASP then relaxed the perfect cell and six of the defect's structures in HSE06, on the same lattice. The perfect cell's atoms moved by up to 0.03 Å, which gained 0.37 eV, and the defect's structures were given the same moves beforehand. The valence-band top is the perfect cell's highest level, moved by r²SCAN's step from its k-point to the true top. The gap of 5.31 eV is HSE06's by our DFT code on r²SCAN's structure, plus the 0.11 eV by which relaxing widened it at the cell's k-point.", "The study in r²SCAN has these doubts. A charge more negative than −1 would be unusual for this defect, and isn't counted. Its last electrons may be trapped on the host's atoms beside it. By this method an electron also traps itself in the perfect crystal, by 0.65 eV, so no more than the rest of its depth binds it to the defect. Whether a charge more negative than −1 is stable isn't known, since that turns on an energy that this method can't give. The hybrid started only from its structures, so a level beside a charge of −2 isn't settled here either.", "With r²SCAN, VASP also relaxed the states that are stable or nearly so in a larger supercell, of 288 atoms whose images lie 15.2 Å apart, and corrected them likewise. That changed their energies by −0.02 eV at +1, −0.07 eV at 0, −0.02 eV at −1 and −0.04 eV at −2. HSE06 wasn't run in that cell, and its energies at those charges are given the same changes.", "As the Fermi level rises through the gap, the defect's charge seems to go from +1 to 0, then −1, then −2, then −3. (+1/0) lies 3.82 eV above the valence-band top and 1.49 eV below the conduction-band bottom. (0/−1) lies 4.00 eV above the valence-band top and 1.31 eV below the conduction-band bottom. (−1/−2) isn't settled, and came out 4.57 eV above the valence-band top and 0.73 eV below the conduction-band bottom. (−2/−3) isn't settled, and came out 4.77 eV above the valence-band top and 0.54 eV below the conduction-band bottom.", "Counting from the valence-band top, the study from r²SCAN's energies, in HSE06's gap of 5.20 eV on r²SCAN's structure, has (+1/0) at 3.81 eV; (0/−1) unsettled at 4.09 eV; (−1/−2) at 4.92 eV. That study's energy at a charge of 0 isn't plain r²SCAN's, whose self-interaction tends to spread a carrier. The trapped electron's energy is taken from its orbital, as calculated in the same structure without that carrier. Not all of that study's levels are settled.", "At a charge of +1, it has 2 Mg at 2.33 to 2.36 Å, 1 Nb at 2.36 Å and 2 O at 2.80 Å, where O had 1 Nb at 1.79 Å, 2 Mg at 2.08 to 2.13 Å and 2 O at 2.80 to 2.85 Å. At a charge of 0, with one unpaired electron and 65% of the atoms' spin on one Nb, it has 2 Mg at 2.32 to 2.35 Å, 2 Nb at 2.36 to 3.06 Å and 2 O at 2.81 Å, where O had 2 Nb at 1.79 to 3.25 Å, 2 Mg at 2.08 to 2.13 Å and 2 O at 2.80 to 2.85 Å. At a charge of −1, it has 2 Mg at 2.33 Å and 1 Nb at 2.40 Å, where O had 1 Nb at 1.79 Å and 2 Mg at 2.08 to 2.13 Å. At a charge of −2, with one unpaired electron and 55% of the atoms' spin on one Nb, it has 2 Mg at 2.32 Å and 1 Nb at 2.40 Å, where O had 1 Nb at 1.79 Å and 2 Mg at 2.08 to 2.13 Å. At a charge of −3, it has 2 Mg at 2.31 to 2.35 Å and 1 Nb at 2.40 Å, where O had 1 Nb at 1.79 Å and 2 Mg at 2.08 to 2.13 Å.", "The defect's own relaxation in HSE06 gained 0.01 eV at +1, 0.02 eV at 0, 0.02 eV at −1, 0.03 eV at −2 and 0.05 eV at −3. With self-interaction taken out, the study in r²SCAN traps an electron 1.39 eV from the conduction-band bottom, at a charge of 0. Methods can differ by half an eV or more on such a carrier, even on one structure.", "At a charge of 0 the defect can capture a hole from the valence-band top, which frees 3.82 eV. The atoms then move, by 1.9 amu^½ Å in mass-weighted distance, and give 1.06 eV to phonons, so the emission peaks at 2.76 eV. Of that relaxation, 0.27 eV is the correction for the cell's size, mostly for the ions' polarisation beyond it. The motion and its forces are only those within the cell. By the forces that set off that motion, the phonons' mean energy is 75 meV, and so the Huang–Rhys factor is 14. That makes the band 0.67 eV wide at half its height in the cold, and 0.70 eV at 300 K. The two states' parabolas cross 1.8 eV up, which is the classical barrier to capture without light. Any error in HSE06's gap passes into these energies. Stiff modes rule the phonons' mean energy, so the Huang–Rhys factor is a lower bound. In our one test, HSE06 put the emission of C in GaN 0.6 eV too low.", "The levels on the other sites are only for information, and are from r²SCAN's energies in the first supercell, counted from HSE06's valence-band top. On O2 it costs 0.20 eV less in mid-gap, and has (+1/0) at 4.14 eV. On O3 it costs 0.22 eV more in mid-gap, and has (+1/0) at 4.06 eV; (0/−1) unsettled at 4.41 eV.", "The charge 0 is stable by only 0.09 eV, which is within this method's error, so it may not be stable at all. In such a compound of Nb, HSE06's gap may be too wide as well as too narrow, and the levels' depths err with it."]}, "run_times": {"this_property": ["Our DFT code, r²SCAN single point (36 atoms, 24 k-points): 10 s on 4 vCPUs (AMD EPYC 9R45).", "Our DFT code, HSE06 single point with band energies (36 atoms, 18 k-points, bands at 6 k-points): 3.7 min on 16 vCPUs (AMD EPYC).", "Our DFT code, r²SCAN single point with band energies (36 atoms, 50 k-points, bands at 4 k-points): 7 s on 16 vCPUs (AMD EPYC).", "Our DFT code, r²SCAN DFPT Γ-point phonons, permittivity and Born charges with their ground state (36 atoms, 24 k-points, further k-points of its own for the field's response): 1.8 min on 16 vCPUs (Intel Xeon).", "pydefect, finite-size charge corrections, 65 runs: 2 to 7 s each on 4 vCPUs, summing to 3.2 min.", "Its runs, timed or not, include those on the perfect crystal, and the semilocal search for the defect's structures."]}}